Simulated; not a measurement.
{"formula": "LaAu2Si2", "space_group": "I4/mmm", "property": "surface energy and work function", "of": {"face": "(1 0 1)", "termination": "half a plane of La, with Au at 1.01 Å beneath it as cut"}, "method": {"name": "r²SCAN on a slab", "program": "dft", "known_error": "In our r²SCAN tests, work functions were 0.2 eV too low on average and up to 0.7 (37 faces of 16 crystals), and five elements' mean surface energies within 21% of measurement; compounds' are untested."}, "notes": ["The surface stress is rough: in our test on one face of a metal, it went from 0.8 to 1.9 N/m with the mesh and the thickness.", "The cut leaves half of one plane on each side, and a face that ends in a whole plane can have very different values.", "The cut breaks 16.4 La–Au (3.37 Å), 16.4 La–Si (3.31 Å), 8.2 Au–Au (3.09 Å) and 8.2 Au–Si (2.58 Å) bonds per nm², for the two new faces together.", "The slab is bare and stoichiometric. A learned potential (PET-OMat) chose its cut and starting positions, from which r²SCAN relaxed it. A reconstruction may have been missed, and no other thickness was tried.", "The values leave out spin–orbit coupling."], "caution": "Some of these results are doubtful; see the notes after them.", "structure": {"cell": {"a": 4.374, "c": 10.238}, "sites": [["La", "2a", 0, 0, 0], ["Au", "4d", 0, 0.5, 0.25], ["Si", "4e", 0, 0, 0.3844]], "relaxed_in": "r²SCAN", "starting_structure": "a measured one from the Crystallography Open Database", "slab": {"atoms": 40, "thickness_A": 16.1, "surface_cell": {"a": 4.37, "b": 11.13, "gamma": 90.0}}}, "values": {"surface_energy_J_per_m2": 1.13, "work_function_eV": 2.96, "tensile_surface_stress_averaged_over_directions_N_per_m": 1.6, "outer_atoms_move_out_from_slab_middle_A": {"La": -0.23}}, "ground_state": {"method": "r²SCAN", "program": "dft", "energy_above_hull_meV_per_atom": 0, "magnetic_order": "none"}, "notes_on_the_results": {"notes": ["Relaxing moves Au atoms by up to 1.1 Å, so the values are of a face that has rearranged, and may no longer end as it was cut.", "Another cut of this face gives 1.2 J/m², as the mean of its two sides."]}, "run_times": {"this_property": ["The learned potential PET-OMat, first guess at the structure, which DFT may not use (5 atoms): 7 s on 4 vCPUs (AMD EPYC).", "The learned potential PET-OMat, screening and relaxations of candidate slabs, 3 runs (at most 112 atoms): from 26 s (1 face) to 99 s (12 faces) on 16 vCPUs, summing to 2.8 min.", "r²SCAN relaxation in a fixed cell, 6 runs (cell with vacuum): from 19 s (15 atoms, 81 k-points, 6 steps) to 1.8 min (40 atoms, 36 k-points, 6 steps) on 16 vCPUs (AMD EPYC), summing to 6.4 min.", "r²SCAN single point, 8 runs: from 22 s (10 atoms, 1,053 k-points) to 72 s (30 atoms, 91 k-points, cell with vacuum) on 16 vCPUs (AMD EPYC), summing to 5.5 min.", "r²SCAN single point, 4 runs: from 13 s (5 atoms, 13×13×13 k-mesh) to 62 s (5 atoms, 2,275 k-points) on 4 vCPUs (AMD EPYC), summing to 2.6 min.", "Together these used 4.1 vCPU-hours.", "These runs were for 6 cuts of its faces together."]}}